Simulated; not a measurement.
{"film": "Rh", "face": "Rh(111)", "precursor": "Rh(MeCp)(chd)", "co_reactants": ["N2H4"], "abbreviations": {"MeCpH": "1-methylcyclopentadiene, C6H8", "MeCp": "methylcyclopentadienyl, C6H7", "chd": "1,3-cyclohexadiene, C6H8", "C6H6": "benzene, C6H6"}, "about": "A calculated cycle of thermal atomic layer deposition (ALD), in growth on one face of the film itself, so it says nothing of nucleation on another material. Its values are calculated, and use a measurement only where they say so. The precursor and the process may never have been tried, and volatility wasn't calculated. * marks an adsorbed species, (g) a gas and (s) a solid. Formulas show which atoms are joined, and no multiple bonds.", "caveat": "In rev-vdW-DF2's tests of this slab with Cl, CO and an adatom, a finer k-mesh than the energies' moved an energy of adsorption by up to 0.01 eV (0.6%), a wider cell (where the site was the same) by 0.04 eV (2.1%), and more held layers by 0.06 eV (3.0%), where the percentages are of those energies' mean size. The clean slab has no moment in rev-vdW-DF2, but r²SCAN+rVV10 has a magnetic state that is 3 meV an atom lower, which isn't used.", "series": ["Thermal ALD on Rh(111) with N2H4, in which the metal's precursor changes", "Thermal ALD on Rh(111) from Rh(MeCp)(chd), in which the co-reactant changes", "Thermal ALD from Rh(MeCp)(chd) and N2H4, in which the film or its face changes"], "conditions": "Rh(MeCp)(chd) at 10 Pa for 2 s, then N2H4 at 100 Pa for 10 s, each followed by 5 s in vacuum.", "method": {"slab": "The slab was cut from the crystal at rev-vdW-DF2's lattice (a = 3.811 Å), and is 6.6 Å thick, with its lowest 50% of atoms held.", "dft": "Plane-wave PAW DFT in our DFT code. Each adsorbed fragment and each step was calculated alone on a slab about 11 to 14 Å wide. Learned potentials proposed poses and paths, and rev-vdW-DF2 gave the structures and the adsorbates' harmonic vibrations. r²SCAN+rVV10, optB88-vdW and RPBE are single points on those. optB88-vdW is close kin to rev-vdW-DF2, so their agreement shows little. RPBE has no dispersion, and can leave a molecule unbound on those structures, which acts as a false barrier to its landing, so its kinetics means little for bulky precursors. r²SCAN+rVV10 would make this slab a magnet, so for states with a moment it ran without spin, and rev-vdW-DF2's change with spin was added. ", "network": "The steps were listed by rule: the loss of each ligand, the scissions of small fragments, chosen transfers of H and of ligands, and the ways to volatile products. A step outside that list may be faster. A metal complex or silane that any of our cycles doses is taken only in the pose in which it lands, even where a step makes it on the face. Some have a form that is lower by 0.2 to about 2 eV, so such a step can be far too slow. A larger ligand breaks down only by the one or two routes that a rough search with the learned potential PET-MAD found easiest, and takes H in one order. That choice matters: for one Ru precursor, adding other cycles' carbon fragments cut the growth 7 to 600 times, and the precursor's own deposition thousands of times.", "rates": "Harmonic transition-state theory, on the adsorbates' own modes less a saddle's lowest, with those under 50 cm⁻¹ raised to that, and ideal gases with their full entropy. There's no tunnelling, and equivalent paths count once. Diffusion and a molecule's landing in its adsorbed state are assumed to have no barrier. An atom joins or leaves a solid, with no barrier, as a bare adatom. On a flat face a lone one usually lies well above the solid, so the last ligand may leave more easily at a real step or island. A metal atom can also do so with one of the face's O, as at a kink, and in a further run with one halogen. Either can give etching, which may or may not be real. Where DFT's layers of a compound film's own elements, or of Al or Zn, gather into islands, atoms also pass straight between those and the solids, which can speed etching as well as growth, though a step's values are a lone adatom's. Other atoms first have to leave theirs.", "simulation": "Our own mean-field rate equations, with 15 sites a nm² and nothing fitted to measurements, ran from the clean face for up to 100 cycles. Residues can go on building up for thousands, so even a growth that isn't marked as still changing may later fall, or stop. By-products never return, one with a metal, Si or B but no C or H leaves no faster than its vapour pressure in that functional allows (where it isn't also a reactant, and the calculated solids and 100 Pa of O2 can make it up; RPBE's is often many powers of ten above the others', and can give false etching), and the face keeps its structure. In a cycle, residues stay on top and block the face, and a solid that their chemical potentials favour is only noted. The precursor was also run by itself, on the steps that all its cycles on this face share, and once more with its metal's carbides, nitrides, oxides and phosphides free to grow and one atomic layer of the film within reach. Any carbon of its own can also become graphite, with no barrier, in a third such run, and in no other. In those three its own O, and its N except on a nitride, are crowded as its other fragments are. No other solid has a surface of its own, so the model can miss the growth of an oxide that ends a real window. The cycles ended sooner only where they repeated exactly, or were very slow to integrate. Any others are marked as still changing if their deposit varied by over 5% plus 0.005 atoms a nm² in the last 30, unless they swing. A swing's mean can depend on the time steps. Bare foreign adatoms that are under 1e-20 a site name no solid, unless the face also holds islands of them, or bare carbon chains.", "crowding": "A fragment's binding weakens as in DFT's layers of it, or of one with the same two or more atoms other than H, and steeply beyond the densest, which a small cell can make too sharp for a large ligand. Any other, and NH3, is raised by the layer's spreading pressure times its van der Waals footprint, and if it's volatile by at most its binding. Any attraction in DFT's layers is left out, unless single atoms gather into islands. A gas with a calculated vapour pressure counts as volatile above 1e-4 Pa, a sharp switch that can itself start or stop the growth. Only this cycle's own layers lend their curves, so another cycle on this face may crowd the same fragment differently. A molecule that may lie on top of the layer takes almost no room, so one that evaporates slowly can pile up past a layer. A metal complex's saddle is raised as its reactants are, and any other by the mean of its two sides. There are no hydrogen bonds between unlike species, so NH3 and H2O are hindered too much. In 5678 of our rev-vdW-DF2 calculations of a fragment or a saddle in a layer of another, made after this rule was chosen, the mean rise was 0.52 eV, and 0.80 eV by this rule, whose mean error was 0.50 eV (77% of the rises' mean size). 40% of those layers were of O, CO, Cl or F, and 75% on pure metals. A full layer can jam, since a step's products need their whole size in it, which can give a false lack of growth. Growth can be very sensitive to those sizes: making one residue 7% smaller cut one cycle's a hundredfold, and giving fragments that differ only in H their own sizes, in place of one, moved some onsets by over 200 K, in several functionals alike. The model also assumes that H crowds only H, that bare metal atoms crowd only each other, that a co-reactant's own O, N, halogen, Si, B, Al or Zn species crowd only each other (but for O beside a halide or oxide precursor), and that all the rest crowd each other. In DFT's layers those groups do crowd each other. The assumption stands in for a real layer's defects and for reactions on top of it, so the groups' amounts can add up to more than a real face holds. One further run has a single group. Where a layer was calculated in two cells, and its lone fragment binds more strongly in the wider one than in the narrower, that gain is left out, as is any smaller repulsion."}, "checks_against_measurements": ["This model missed our pass mark against published processes (70% of each outcome right, and temperatures within 50 K, better than guessing their median and 75% in order). So did an earlier version, whose cases guided its changes. It ran at its own doses, on flat faces, and is fitted to no case, but wasn't built blind to any. Growth counted, self-limited or not, at any temperature that the paper tried, unless one foreign solid stayed favoured. The figures are rev-vdW-DF2's. Its new cases are too few for a pass. Of 6 processes that grew the metal, it grew it in 3, but all of those are just old cases with one more dose. In 6 that grew an oxide or a nitride, it grew no metal, but nothing else either. For 7 precursors, its temperatures of decomposition were a mean 219 K from the published ones (42% of the absolute temperature; +162 K with its sign), or 120 K (23%; +40 K) if their carbon can become graphite, against 85 K for guessing their median. Many of the published ones are only upper bounds, and one is disputed. On the old cases, which are no test of the changes, it grew the metal in 19 of the 24 that did (RPBE in 4, and rev-vdW-DF2 in 2 if every adsorbate crowds every other), and wrongly in 3 of the 11 that didn't. It was off by 78 K (16%; +58 K) in 18 lowest reported temperatures of growth, against 47 K for guessing, and by 267 K (50%; +255 K) in 8 of decomposition, or 126 K (24%; +37 K) with graphite, against 86 K. Temperatures outside 50 to 650 °C count as those ends, and without graphite 9 of the 15 precursors didn't decompose below 650 °C. Most of the processes that grew the metal burn the ligands of Ru, Rh or Ir, and none confirms the model's growth from a chloride, or of a silicide or an aluminide.", "Against the tabulated enthalpies of 26 whole reactions of 12 precursors (halides, carbonyls and RuO₄), for each molecule of precursor, the mean absolute error was 1.57 eV (47% of the mean size) in rev-vdW-DF2, 1.59 (47%) in r²SCAN+rVV10, 1.94 (57%) in optB88-vdW and 1.76 (52%) in RPBE. Every one was too far uphill in every method, so the methods' spread doesn't show this error. VASP repeated three of them in all but RPBE, and was a further 0.05 to 0.36 eV uphill (2% to 13% of the error). In rev-vdW-DF2, 93 differences between them of over 0.3 eV (5.1 on average) were 15% off, and 95% had the right sign. So rev-vdW-DF2 missed our pass mark (0.5 eV and 15%). For 3 that burn two precursors' ligands, the mean absolute error was 5.53 eV (8.9% of the mean size) in rev-vdW-DF2, 4.46 (7.1%) in r²SCAN+rVV10, 5.67 (9.1%) in optB88-vdW and 4.88 (7.8%) in RPBE. So rev-vdW-DF2 missed our pass mark (the same).", "Against 15 barriers of small molecules on Ru, Rh, Ir and NiAl, derived from measurements (three are those of functionals that match molecular beams, one of them RPBE), the mean absolute error was 0.41 eV (46% of the mean size) in rev-vdW-DF2, 0.50 (55%) in r²SCAN+rVV10, 0.35 (39%) in optB88-vdW and 0.16 (18%) in RPBE. On average rev-vdW-DF2 put the 7 from the gas 0.56 eV (77%) too low, the 5 splittings on the surface 0.29 eV (31%) too low and the 3 recombinations 0.28 eV (22%) too high. In rev-vdW-DF2, 29 differences between them of over 0.2 eV (0.87 on average) were 58% off, and 86% had the right sign. So rev-vdW-DF2 missed our pass mark (0.2 eV and 25%, with differences under 50% off and 85% right in sign). RPBE met it. Trends between faces are barely tested. No measured case had a halogen, a precursor or a large ligand, or was on Mo or a silicide.", "Against 9 binding energies of H, O and small molecules on Ru, Rh and Ir, derived from measurements, the mean absolute error was 0.33 eV (29% of the mean size) in rev-vdW-DF2, 0.49 (43%) in r²SCAN+rVV10, 0.33 (29%) in optB88-vdW and 0.29 (25%) in RPBE. In rev-vdW-DF2, all of them were too strong. RPBE's error is mostly that of NH₃ and two alkanes, which it binds too weakly or not at all. In rev-vdW-DF2, 7 differences between them of over 0.2 eV (0.61 on average) were 25% off, and 100% had the right sign. So rev-vdW-DF2 missed our pass mark (0.2 eV and 25%, with differences under 50% off and 85% right in sign). Trends between faces are barely tested. No measured case had a halogen, a precursor or a large ligand, or was on Mo or a compound."], "this_network": {"fragments": 79, "steps": {"with a saddle": 104, "with no saddle on their lowest proposed path": 1, "with an estimated top": 1}, "layers": 13}, "how_steps_are_given": "Each functional's list is the reaction energy and the barrier (electronic, in eV), and log10 of the rate constant per second at 200, 300 and 400 °C. All are for the bare face, and count from reactants that lie apart, so crowding changes them. A rate is the constant times each reactant's coverage, and a landing's is for one site at its dose's pressure. The bonds and the prefactor are rev-vdW-DF2's, and the prefactor goes with the electronic barrier at 300 °C. The lists of fastest steps rank only scissions, chosen transfers and desorption, and not additions or most other reverse steps, which may be faster.", "cycle": {"simulation": "rev-vdW-DF2's at 375 °C", "outcome": "self-limited growth", "its last cycle's balance for each Rh atom, to two figures, without traces but with side reactions, which an endless supply of gas can make huge": "Rh(MeCp)(chd)(g) + 600 N2H4(g) → Rh(s) + 0.28 C6H6(g) + 160 NHNH(g) + 10 HCN(g) + 1000 H2(g) + 440 N2(g) + 0.24 NH3(g)", "route": "One closed route along that cycle's net flows, for one unit of Rh. Others run beside it, so its net reaction needn't be the balance.", "net": {"reaction": "Rh(MeCp)(chd)(g) + 6 N2H4(g) → Rh(s) + 12 HCN(g) + 27/2 H2(g)", "electronic energy, and free energy at 200, 300 and 400 °C with each gas at 1 bar, in eV": {"rev-vdW-DF2": [14.07, -2.17, -4.78, -7.42], "r²SCAN+rVV10": [16.05, -0.19, -2.8, -5.44], "optB88-vdW": [12.77, -3.47, -6.08, -8.73], "RPBE": [11.74, -4.5, -7.11, -9.75]}, "agreement": "The functionals agree on the sign at 300 °C, where they differ by up to 4.31 eV, or 83% of its mean size.", "by_other_methods": {"about": "Enthalpy at 298 K, partly from measurement. The gases and the solid's free atoms are in each method, in Gaussians, with rev-vdW-DF2's vibrations. The atoms condense by their elements' measured enthalpies of sublimation (CRC Handbook, 2000), and a compound forms from its elements in rev-vdW-DF2. It has no spin–orbit coupling, whose lowering of a heavy atom would put deposition further downhill. No rate or simulation uses it. Against the tabulated enthalpies of 12 reductions of gaseous halides and oxides by H₂, the mean absolute error was 0.46 eV (20% of the mean size) in ωB97M-V, 0.55 (23%) in ωB97M(2) and 0.35 (15%) in CCSD(T). So ωB97M-V missed our pass mark (0.5 eV and 15%). On the 26 reactions by which the slabs' methods were checked, the mean absolute error was 0.72 eV (21% of the mean size) in ωB97M-V, 0.85 (25%) in ωB97M(2) and 0.32 (9.4%) in CCSD(T). On the 3 that burn ligands, the mean absolute error was 1.68 eV (2.7% of the mean size) in ωB97M-V, 1.68 (2.7%) in ωB97M(2) and 0.32 (2.1%) in CCSD(T) (on the 1 that gave a value). No scored case had Rh or Ir.", "enthalpy_at_25_°C_eV": {"CCSD(T)": 8.17, "ωB97M-V": 9.6, "ωB97M(2)": 9.11}}}, "doses": [{"dose": "Rh(MeCp)(chd)", "sum": "Rh(MeCp)(chd)(g) → Rh(s) + CCHCHCHC* + 7/4 CCHCHC* + 17/4 H2(g)", "steps": [{"step": "Rh(MeCp)(chd)(g) → Rh(MeCp)(chd)*", "rev-vdW-DF2": [-1.35, 0.0, 3.7, 3.7, 3.6], "r²SCAN+rVV10": [-1.73, 0.0, 3.7, 3.7, 3.6], "optB88-vdW": [-1.36, 0.0, 3.7, 3.7, 3.6], "RPBE": [0.51, 0.51, -6.1, -5.1, -4.3]}, {"step": "Rh(MeCp)(chd)* → Rh(cyclo[C(CH2)CHCHCHCH])(chd)* + H*", "rev-vdW-DF2": [-2.24, 0.35, 10.3, 10.7, 11.1], "r²SCAN+rVV10": [-2.54, 0.31, 10.7, 11.1, 11.4], "optB88-vdW": [-2.16, 0.45, 9.2, 9.9, 10.3], "RPBE": [-1.04, 0.53, 8.4, 9.1, 9.7], "bonds_at_the_saddle": "C–H 1.43 Å", "log10_prefactor": 13.8}, {"step": "Rh(cyclo[C(CH2)CHCHCHCH])(chd)* → Rh(chd)* + cyclo[C(CH2)CHCHCHCH]*", "note": "Its lowest proposed path had no saddle. Any further barrier is the height of a pose on that path over the lowest one.", "rev-vdW-DF2": [-0.29, 0.21, 10.7, 11.1, 11.3], "r²SCAN+rVV10": [-0.23, 0.2, 10.8, 11.1, 11.4], "optB88-vdW": [-0.29, 0.21, 10.7, 11.1, 11.3], "RPBE": [-0.85, 0.18, 11.0, 11.3, 11.6], "log10_prefactor": 12.9}, {"step": "Rh(chd)* → Rh(cyclo[CH2CHCHCHCHCH])* + H*", "rev-vdW-DF2": [-0.45, 0.58, 6.8, 7.7, 8.3], "r²SCAN+rVV10": [-0.64, 0.51, 7.5, 8.3, 8.8], "optB88-vdW": [-0.33, 0.63, 6.2, 7.2, 7.9], "RPBE": [0.3, 1.04, 1.8, 3.5, 4.8], "bonds_at_the_saddle": "C–H 1.18 Å", "log10_prefactor": 12.7}, {"step": "Rh(cyclo[CH2CHCHCHCHCH])* → Rh* + cyclo[CH2CHCHCHCHCH]*", "note": "Its top is the highest of several saddles.", "rev-vdW-DF2": [-0.04, 0.8, 4.4, 5.8, 6.9], "r²SCAN+rVV10": [-0.05, 0.88, 3.5, 5.1, 6.2], "optB88-vdW": [-0.01, 0.79, 4.4, 5.9, 6.9], "RPBE": [0.1, 0.73, 5.1, 6.4, 7.3], "bonds_at_the_saddle": "Rh–C 2.10 Å", "log10_prefactor": 12.8}, {"step": "cyclo[CH2CHCHCHCHCH]* → C6H6* + H*", "rev-vdW-DF2": [-0.6, 0.34, 10.4, 10.8, 11.2], "r²SCAN+rVV10": [-0.66, 0.33, 10.4, 10.9, 11.2], "optB88-vdW": [-0.53, 0.43, 9.5, 10.1, 10.5], "RPBE": [-0.47, 0.44, 9.3, 10.0, 10.4], "bonds_at_the_saddle": "C–H 1.51 Å", "log10_prefactor": 13.8}, {"step": "cyclo[C(CH2)CHCHCHCH]* → cyclo[C(CH)CHCHCHCH]* + H*", "rev-vdW-DF2": [0.47, 0.96, 4.2, 5.7, 6.8], "r²SCAN+rVV10": [0.44, 0.96, 4.2, 5.7, 6.8], "optB88-vdW": [0.59, 1.08, 2.9, 4.7, 5.9], "RPBE": [0.59, 1.08, 2.9, 4.7, 5.9], "bonds_at_the_saddle": "C–H 1.65 Å", "log10_prefactor": 14.2}, {"step": "C6H6* → cyclo[CCHCHCHCHCH]* + H*", "rev-vdW-DF2": [0.63, 1.13, 3.0, 4.9, 6.2], "r²SCAN+rVV10": [0.56, 1.11, 3.2, 5.1, 6.4], "optB88-vdW": [0.72, 1.22, 2.1, 4.1, 5.5], "RPBE": [0.7, 1.21, 2.2, 4.2, 5.6], "bonds_at_the_saddle": "C–H 1.72 Å", "log10_prefactor": 14.8}, {"step": "cyclo[C(CH)CHCHCHCH]* → cyclo[C(C)CHCHCHCH]* + H*", "rev-vdW-DF2": [-0.03, 0.57, 8.2, 9.1, 9.7], "r²SCAN+rVV10": [-0.13, 0.51, 8.8, 9.6, 10.1], "optB88-vdW": [0.06, 0.65, 7.3, 8.4, 9.1], "RPBE": [0.05, 0.63, 7.5, 8.5, 9.2], "bonds_at_the_saddle": "C–H 1.58 Å", "log10_prefactor": 14.1}, {"step": "cyclo[CCHCHCHCHCH]* → cyclo[CCCHCHCHCH]* + H*", "rev-vdW-DF2": [0.38, 1.03, 4.0, 5.8, 7.1], "r²SCAN+rVV10": [0.47, 1.14, 2.8, 4.8, 6.2], "optB88-vdW": [0.28, 0.94, 5.0, 6.6, 7.8], "RPBE": [-0.12, 0.56, 9.0, 9.9, 10.6], "bonds_at_the_saddle": "C–H 1.47 Å", "log10_prefactor": 14.8}, {"step": "cyclo[CCCHCHCHCH]* → CCHCHCHCHC*", "rev-vdW-DF2": [-0.56, 0.77, 5.6, 6.9, 7.9], "r²SCAN+rVV10": [-0.77, 0.78, 5.4, 6.8, 7.8], "optB88-vdW": [-0.36, 0.84, 4.8, 6.3, 7.3], "RPBE": [-0.05, 0.8, 5.2, 6.6, 7.6], "bonds_at_the_saddle": "C–C 1.95 Å", "log10_prefactor": 13.7}, {"step": "cyclo[C(C)CHCHCHCH]* → cyclo[C(C)CCHCHCH]* + H*", "rev-vdW-DF2": [0.6, 1.14, 3.0, 4.9, 6.2], "r²SCAN+rVV10": [0.61, 1.19, 2.4, 4.4, 5.8], "optB88-vdW": [0.59, 1.13, 3.1, 5.0, 6.3], "RPBE": [0.45, 1.01, 4.3, 6.0, 7.2], "bonds_at_the_saddle": "C–H 1.63 Å", "log10_prefactor": 14.9}, {"step": "cyclo[C(C)CCHCHCH]* → CCHCHCHCC*", "rev-vdW-DF2": [-0.41, 0.73, 6.2, 7.6, 8.5], "r²SCAN+rVV10": [-0.42, 0.79, 5.5, 7.0, 8.0], "optB88-vdW": [-0.47, 0.71, 6.4, 7.7, 8.6], "RPBE": [-0.63, 0.57, 7.9, 9.0, 9.7], "bonds_at_the_saddle": "C–C 1.94 Å", "log10_prefactor": 13.9}, {"step": "CCHCHCHCHC* → CCHCHCCHC* + H*", "rev-vdW-DF2": [0.15, 0.88, 6.1, 7.5, 8.4], "r²SCAN+rVV10": [0.08, 0.96, 5.3, 6.8, 7.8], "optB88-vdW": [0.28, 0.93, 5.6, 7.1, 8.1], "RPBE": [0.29, 0.82, 6.7, 8.0, 8.9], "bonds_at_the_saddle": "C–H 1.54 Å", "log10_prefactor": 15.2}, {"step": "CCHCHCCHC* → CHCCHCHC* + C*", "times": "1/4", "rev-vdW-DF2": [0.24, 1.34, -0.4, 2.0, 3.8], "r²SCAN+rVV10": [0.23, 1.43, -1.3, 1.3, 3.1], "optB88-vdW": [0.16, 1.23, 0.8, 3.0, 4.6], "RPBE": [0.08, 1.16, 1.5, 3.6, 5.1], "bonds_at_the_saddle": "C–C 2.15 Å", "log10_prefactor": 13.8}, {"step": "CCHCHCCHC* → CCHCHC* + CHC*", "times": "3/4", "rev-vdW-DF2": [0.28, 1.46, -1.2, 1.5, 3.3], "r²SCAN+rVV10": [0.19, 1.47, -1.3, 1.4, 3.2], "optB88-vdW": [0.33, 1.51, -1.7, 1.0, 2.9], "RPBE": [0.28, 1.5, -1.6, 1.1, 3.0], "bonds_at_the_saddle": "C–C 1.95 Å", "log10_prefactor": 14.3}, {"step": "CCHCHCHCC* → CCHCHCHC* + C*", "rev-vdW-DF2": [-0.44, 0.83, 4.7, 6.1, 7.1], "r²SCAN+rVV10": [-0.67, 0.8, 4.9, 6.3, 7.3], "optB88-vdW": [-0.29, 0.92, 3.7, 5.3, 6.4], "RPBE": [-0.06, 0.98, 3.0, 4.7, 6.0], "bonds_at_the_saddle": "C–C 1.97 Å", "log10_prefactor": 13.4}, {"step": "CHCCHCHC* → CCHCHC* + CH*", "times": "1/4", "rev-vdW-DF2": [-0.42, 0.83, 4.2, 5.6, 6.7], "r²SCAN+rVV10": [-0.61, 0.8, 4.5, 5.9, 6.9], "optB88-vdW": [-0.27, 0.89, 3.6, 5.1, 6.3], "RPBE": [-0.22, 0.88, 3.6, 5.2, 6.3], "bonds_at_the_saddle": "C–C 2.35 Å", "log10_prefactor": 13.0}, {"step": "C* + H* → CH*", "times": "1/2", "rev-vdW-DF2": [-0.28, 0.74, 5.5, 6.9, 7.8], "r²SCAN+rVV10": [-0.17, 0.82, 4.7, 6.2, 7.3], "optB88-vdW": [-0.35, 0.74, 5.5, 6.9, 7.9], "RPBE": [-0.37, 0.73, 5.6, 7.0, 8.0], "bonds_at_the_saddle": "C–H 1.61 Å", "log10_prefactor": 13.4}, {"step": "CHC* + CH* → CHCHC*", "times": "3/4", "rev-vdW-DF2": [0.07, 1.21, 0.1, 2.3, 3.9], "r²SCAN+rVV10": [0.16, 1.35, -1.4, 1.2, 2.9], "optB88-vdW": [0.0, 1.17, 0.5, 2.7, 4.2], "RPBE": [0.01, 1.19, 0.3, 2.5, 4.1], "bonds_at_the_saddle": "C–C 2.00 Å", "log10_prefactor": 13.0}, {"step": "CHCHC* + C* → CCHCHC*", "times": "3/4", "rev-vdW-DF2": [-0.54, 0.99, 2.3, 4.2, 5.5], "r²SCAN+rVV10": [-0.39, 1.15, 0.7, 2.8, 4.3], "optB88-vdW": [-0.56, 1.0, 2.2, 4.1, 5.4], "RPBE": [-0.59, 0.99, 2.4, 4.2, 5.5], "bonds_at_the_saddle": "C–C 2.08 Å", "log10_prefactor": 12.9}, {"step": "2 H* → H2*, with no saddle by assumption", "times": "17/4", "note": "Many starts of H2* fell apart as they relaxed on the learned potential PET-MAD, so the simulation lets it split and rejoin with no saddle, beside any path that has one. DFT didn't test that.", "reaction_energy_eV": {"rev-vdW-DF2": 0.57, "r²SCAN+rVV10": 0.62, "optB88-vdW": 0.53, "RPBE": 0.53}}, {"step": "H2* → H2(g)", "times": "17/4", "rev-vdW-DF2": [0.47, 0.47, 9.4, 10.2, 10.7], "r²SCAN+rVV10": [0.65, 0.65, 7.4, 8.6, 9.3], "optB88-vdW": [0.39, 0.39, 10.3, 10.9, 11.3], "RPBE": [0.22, 0.22, 12.0, 12.3, 12.6], "log10_prefactor": 14.3}, {"step": "Rh* → Rh(s)", "reaction_energy_eV": {"rev-vdW-DF2": -1.55, "r²SCAN+rVV10": -1.62, "optB88-vdW": -1.47, "RPBE": -1.36}}]}, {"dose": "N2H4", "sum": "CCHCHCHC* + 7/4 CCHCHC* + 6 N2H4(g) → 12 HCN(g) + 37/4 H2(g)", "steps": [{"step": "CCHCHCHC* → CHCHCHC* + C*", "rev-vdW-DF2": [0.58, 1.68, -4.7, -1.6, 0.5], "r²SCAN+rVV10": [0.44, 1.68, -4.7, -1.7, 0.5], "optB88-vdW": [0.71, 1.69, -4.8, -1.8, 0.4], "RPBE": [0.76, 1.72, -5.2, -2.0, 0.2], "bonds_at_the_saddle": "C–C 2.31 Å", "log10_prefactor": 13.1}, {"step": "CHCHCHC* → CCHCHC* + H*", "rev-vdW-DF2": [-0.25, 0.33, 10.8, 11.2, 11.5], "r²SCAN+rVV10": [-0.31, 0.3, 11.0, 11.4, 11.7], "optB88-vdW": [-0.21, 0.38, 10.2, 10.7, 11.1], "RPBE": [-0.23, 0.36, 10.4, 10.9, 11.3], "bonds_at_the_saddle": "C–H 1.57 Å", "log10_prefactor": 14.1}, {"step": "CCHCHC* → CHCHC* + C*", "times": "11/4", "rev-vdW-DF2": [0.54, 1.53, -2.7, 0.0, 2.0], "r²SCAN+rVV10": [0.39, 1.54, -2.8, 0.0, 1.9], "optB88-vdW": [0.56, 1.56, -3.1, -0.3, 1.7], "RPBE": [0.59, 1.58, -3.3, -0.4, 1.6], "bonds_at_the_saddle": "C–C 2.08 Å", "log10_prefactor": 13.5}, {"step": "N2H4(g) → N2H4*", "times": "6", "rev-vdW-DF2": [-1.56, 0.0, 5.2, 5.1, 5.1], "r²SCAN+rVV10": [-1.76, 0.0, 5.2, 5.1, 5.1], "optB88-vdW": [-1.52, 0.0, 5.2, 5.1, 5.1], "RPBE": [-0.6, 0.0, 5.2, 5.1, 5.1]}, {"step": "CHCHC* → CHC* + CH*", "times": "11/4", "rev-vdW-DF2": [-0.07, 1.14, 2.0, 4.1, 5.5], "r²SCAN+rVV10": [-0.16, 1.19, 1.5, 3.6, 5.1], "optB88-vdW": [0.0, 1.17, 1.7, 3.8, 5.2], "RPBE": [-0.01, 1.18, 1.6, 3.7, 5.2], "bonds_at_the_saddle": "C–C 2.00 Å", "log10_prefactor": 14.1}, {"step": "N2H4* → 2 NH2*", "times": "6", "rev-vdW-DF2": [-1.3, 0.39, 9.8, 10.4, 10.8], "r²SCAN+rVV10": [-1.44, 0.49, 8.8, 9.5, 10.1], "optB88-vdW": [-1.33, 0.33, 10.4, 10.9, 11.2], "RPBE": [-1.26, 0.33, 10.4, 10.9, 11.2], "bonds_at_the_saddle": "N–N 2.05 Å", "log10_prefactor": 13.8}, {"step": "CHC* → CH* + C*", "times": "11/4", "rev-vdW-DF2": [-0.45, 0.87, 3.6, 5.2, 6.3], "r²SCAN+rVV10": [-0.57, 0.85, 3.9, 5.4, 6.5], "optB88-vdW": [-0.45, 0.86, 3.7, 5.2, 6.3], "RPBE": [-0.42, 0.87, 3.6, 5.1, 6.3], "bonds_at_the_saddle": "C–C 2.29 Å", "log10_prefactor": 12.8}, {"step": "NH2* → NH* + H*", "times": "12", "rev-vdW-DF2": [-0.28, 0.91, 5.2, 6.6, 7.6], "r²SCAN+rVV10": [-0.34, 0.91, 5.1, 6.5, 7.6], "optB88-vdW": [-0.22, 0.98, 4.4, 6.0, 7.1], "RPBE": [-0.19, 1.01, 4.0, 5.7, 6.8], "bonds_at_the_saddle": "N–H 1.41 Å", "log10_prefactor": 14.6}, {"step": "CH* → C* + H*", "times": "11/2", "rev-vdW-DF2": [0.28, 1.03, 3.5, 5.2, 6.4], "r²SCAN+rVV10": [0.17, 0.98, 3.9, 5.6, 6.8], "optB88-vdW": [0.35, 1.09, 2.8, 4.6, 5.9], "RPBE": [0.37, 1.1, 2.7, 4.5, 5.9], "bonds_at_the_saddle": "C–H 1.61 Å", "log10_prefactor": 14.2}, {"step": "NH* → H* + N*", "times": "12", "rev-vdW-DF2": [0.08, 1.17, 2.4, 4.3, 5.7], "r²SCAN+rVV10": [-0.01, 1.18, 2.2, 4.2, 5.6], "optB88-vdW": [0.15, 1.23, 1.8, 3.8, 5.3], "RPBE": [0.13, 1.2, 2.0, 4.0, 5.4], "bonds_at_the_saddle": "N–H 1.46 Å", "log10_prefactor": 14.6}, {"step": "C* + N* → CN*", "times": "12", "rev-vdW-DF2": [0.47, 1.88, -6.2, -2.8, -0.4], "r²SCAN+rVV10": [0.58, 2.05, -8.1, -4.3, -1.6], "optB88-vdW": [0.36, 1.87, -6.2, -2.8, -0.3], "RPBE": [0.3, 1.81, -5.5, -2.2, 0.2], "bonds_at_the_saddle": "C–N 1.84 Å", "log10_prefactor": 13.7}, {"step": "CN* + H* → HCN*", "times": "12", "rev-vdW-DF2": [-0.02, 0.82, 4.6, 6.1, 7.2], "r²SCAN+rVV10": [0.11, 0.87, 4.0, 5.6, 6.8], "optB88-vdW": [-0.05, 0.84, 4.4, 5.9, 7.0], "RPBE": [-0.04, 0.81, 4.6, 6.1, 7.2], "bonds_at_the_saddle": "C–H 1.44 Å", "log10_prefactor": 13.3}, {"step": "HCN* → HCN(g)", "times": "12", "rev-vdW-DF2": [1.53, 1.53, 0.9, 3.6, 5.5], "r²SCAN+rVV10": [1.79, 1.79, -1.9, 1.4, 3.6], "optB88-vdW": [1.42, 1.42, 2.1, 4.7, 6.4], "RPBE": [0.79, 0.79, 8.8, 10.2, 11.1], "log10_prefactor": 17.1}, {"step": "2 H* → H2*", "times": "37/4", "rev-vdW-DF2": [0.57, 0.59, 7.6, 8.9, 9.8], "r²SCAN+rVV10": [0.62, 0.63, 7.1, 8.5, 9.4], "optB88-vdW": [0.53, 0.57, 8.1, 9.3, 10.1], "RPBE": [0.53, 0.55, 8.1, 9.3, 10.1], "bonds_at_the_saddle": "H–H 1.17 Å", "log10_prefactor": 14.1}, {"step": "H2* → H2(g)", "times": "37/4", "values": "as above"}]}]}, "competing_reactions": {"fastest_steps_of_each_reactant_and_ligand": {"Rh(MeCp)(chd)*": [{"step": "Rh(MeCp)(chd)* → Rh(cyclo[C(CH2)CHCHCHCH])(chd)* + H*", "values": "as above"}, {"step": "Rh(MeCp)(chd)* → Rh(chd)* + (MeCp)*", "note": "Its top isn't a converged saddle, but is held where a learned potential's was.", "rev-vdW-DF2": [-2.11, 0.34, 8.5, 9.1, 9.5], "r²SCAN+rVV10": [-2.26, 0.36, 8.3, 8.9, 9.4], "optB88-vdW": [-2.11, 0.34, 8.5, 9.1, 9.6], "RPBE": [-1.68, 0.43, 7.6, 8.4, 8.9], "log10_prefactor": 12.1}, {"step": "Rh(MeCp)(chd)* → Rh(cyclo[CH2CHCHCHCHCH])(MeCp)* + H*", "rev-vdW-DF2": [-2.38, 0.72, 6.3, 7.4, 8.2], "r²SCAN+rVV10": [-2.69, 0.77, 5.7, 7.0, 7.8], "optB88-vdW": [-2.24, 0.74, 6.1, 7.3, 8.1], "RPBE": [-0.91, 0.61, 7.5, 8.4, 9.1], "bonds_at_the_saddle": "C–H 1.48 Å", "log10_prefactor": 13.8}, {"step": "Rh(MeCp)(chd)* → Rh(MeCp)(chd)(g)", "rev-vdW-DF2": [1.35, 1.35, 3.0, 5.4, 7.1], "r²SCAN+rVV10": [1.73, 1.73, -1.1, 2.1, 4.3], "optB88-vdW": [1.36, 1.36, 2.8, 5.3, 7.0], "RPBE": [-0.51, 0.0, 13.0, 13.1, 13.1], "log10_prefactor": 17.3}], "N2H4*": [{"step": "N2H4* → 2 NH2*", "values": "as above"}, {"step": "N2H4* → NH2NH* + H*", "rev-vdW-DF2": [-0.4, 0.83, 5.9, 7.1, 8.0], "r²SCAN+rVV10": [-0.5, 0.88, 5.4, 6.7, 7.6], "optB88-vdW": [-0.35, 0.86, 5.7, 6.9, 7.8], "RPBE": [-0.28, 0.88, 5.5, 6.7, 7.6], "bonds_at_the_saddle": "N–H 1.57 Å", "log10_prefactor": 14.4}, {"step": "N2H4* → N2H4(g)", "rev-vdW-DF2": [1.56, 1.56, 1.1, 3.8, 5.7], "r²SCAN+rVV10": [1.76, 1.76, -1.0, 2.1, 4.2], "optB88-vdW": [1.52, 1.52, 1.6, 4.2, 6.0], "RPBE": [0.6, 0.6, 11.4, 12.3, 12.9], "log10_prefactor": 17.6}], "(MeCp)*": [{"step": "(MeCp)* → cyclo[C(CH2)CHCHCHCH]* + H*", "rev-vdW-DF2": [-0.42, 0.38, 10.3, 10.8, 11.2], "r²SCAN+rVV10": [-0.51, 0.34, 10.8, 11.2, 11.5], "optB88-vdW": [-0.34, 0.47, 9.3, 10.0, 10.5], "RPBE": [-0.21, 0.56, 8.4, 9.3, 9.8], "bonds_at_the_saddle": "C–H 1.42 Å", "log10_prefactor": 14.1}], "chd*": [{"step": "chd* → cyclo[CH2CHCHCHCHCH]* + H*", "rev-vdW-DF2": [-0.62, 0.29, 10.2, 10.7, 11.1], "r²SCAN+rVV10": [-0.73, 0.28, 10.3, 10.8, 11.1], "optB88-vdW": [-0.52, 0.32, 9.9, 10.4, 10.8], "RPBE": [-0.45, 0.31, 10.0, 10.5, 10.9], "bonds_at_the_saddle": "C–H 1.14 Å", "log10_prefactor": 13.3}, {"step": "chd* → chd(g)", "rev-vdW-DF2": [2.4, 2.4, -7.2, -2.7, 0.4], "r²SCAN+rVV10": [2.81, 2.81, -11.5, -6.3, -2.7], "optB88-vdW": [2.3, 2.3, -6.1, -1.9, 1.1], "RPBE": [0.7, 0.7, 11.0, 12.2, 13.1], "log10_prefactor": 18.4}]}, "the_precursor_alone": {"about": "One dose and purge of the precursor on the clean face at 400 °C, in rev-vdW-DF2's simulation.", "gases_given_off_less_taken_up_per_nm2": {"H2(g)": 6.8, "Rh(MeCp)(chd)(g)": -1.7, "C6H6(g)": 0.38, "chd(g)": 0.0058}, "left_on_each_nm2": {"CCHCHC*": 2.4, "CCHCHCHC*": 1.7}, "one_of_its_routes": "Rh(MeCp)(chd)(g) → Rh(s) + C6H6(g) + CCHCHCHC* + 1/4 CCHCHC* + 11/4 H2(g)", "steps": [{"step": "Rh(MeCp)(chd)(g) → Rh(MeCp)(chd)*", "values": "as above"}, {"step": "Rh(MeCp)(chd)* → Rh(cyclo[C(CH2)CHCHCHCH])(chd)* + H*", "values": "as above"}, {"step": "Rh(cyclo[C(CH2)CHCHCHCH])(chd)* → Rh(chd)* + cyclo[C(CH2)CHCHCHCH]*", "values": "as above"}, {"step": "Rh(chd)* → Rh(cyclo[CH2CHCHCHCHCH])* + H*", "values": "as above"}, {"step": "Rh(cyclo[CH2CHCHCHCHCH])* → Rh* + cyclo[CH2CHCHCHCHCH]*", "values": "as above"}, {"step": "cyclo[CH2CHCHCHCHCH]* → C6H6* + H*", "values": "as above"}, {"step": "cyclo[C(CH2)CHCHCHCH]* → cyclo[C(CH)CHCHCHCH]* + H*", "values": "as above"}, {"step": "C6H6* → C6H6(g)", "rev-vdW-DF2": [2.39, 2.39, -7.8, -3.4, -0.4], "r²SCAN+rVV10": [2.81, 2.81, -12.3, -7.1, -3.5], "optB88-vdW": [2.21, 2.21, -5.9, -1.8, 1.0], "RPBE": [0.61, 0.61, 11.1, 12.2, 13.0], "log10_prefactor": 17.6}, {"step": "cyclo[C(CH)CHCHCHCH]* → cyclo[C(C)CHCHCHCH]* + H*", "values": "as above"}, {"step": "cyclo[C(C)CHCHCHCH]* → cyclo[C(C)CCHCHCH]* + H*", "values": "as above"}, {"step": "cyclo[C(C)CCHCHCH]* → CCHCHCHCC*", "values": "as above"}, {"step": "CCHCHCHCC* → CCHCHCHC* + C*", "values": "as above"}, {"step": "C* + H* → CH*", "times": "1/2", "values": "as above"}, {"step": "CH* + C* → CHC*", "times": "1/4", "rev-vdW-DF2": [0.45, 1.33, -1.1, 1.3, 3.1], "r²SCAN+rVV10": [0.57, 1.42, -2.1, 0.5, 2.4], "optB88-vdW": [0.45, 1.31, -1.0, 1.5, 3.2], "RPBE": [0.42, 1.3, -0.8, 1.6, 3.3], "bonds_at_the_saddle": "C–C 2.29 Å", "log10_prefactor": 13.0}, {"step": "CHC* + CH* → CHCHC*", "times": "1/4", "values": "as above"}, {"step": "CHCHC* + C* → CCHCHC*", "times": "1/4", "values": "as above"}, {"step": "2 H* → H2*, with no saddle by assumption", "times": "11/4", "values": "as above"}, {"step": "H2* → H2(g)", "times": "11/4", "values": "as above"}, {"step": "Rh* → Rh(s)", "values": "as above"}]}, "by_thermodynamics": {"about": "Each reactant's most favourable overall reaction by itself or with the film, whatever its rate, among the calculated solids and this network's gases, by rev-vdW-DF2's free energy at 300 °C.", "Rh(MeCp)(chd)": {"reaction": "Rh(MeCp)(chd)(g) → Rh(s) + 33/4 C(s) + 15/4 CH4(g)", "electronic energy, and free energy at 200, 300 and 400 °C with each gas at 1 bar, in eV": {"rev-vdW-DF2": [-4.95, -6.7, -7.03, -7.34], "r²SCAN+rVV10": [-5.11, -6.86, -7.19, -7.49], "optB88-vdW": [-5.15, -6.9, -7.22, -7.53], "RPBE": [-4.02, -5.77, -6.1, -6.41]}, "agreement": "The functionals agree on the sign at 300 °C, where they differ by up to 1.12 eV, or 16% of its mean size."}, "N2H4": {"reaction": "N2H4(g) → 2 H2(g) + N2(g)", "electronic energy, and free energy at 200, 300 and 400 °C with each gas at 1 bar, in eV": {"rev-vdW-DF2": [-0.21, -1.88, -2.13, -2.38], "r²SCAN+rVV10": [-0.06, -1.73, -1.98, -2.23], "optB88-vdW": [-0.34, -2.0, -2.25, -2.51], "RPBE": [-0.4, -2.07, -2.32, -2.57]}, "agreement": "The functionals agree on the sign at 300 °C, where they differ by up to 0.34 eV, or 16% of its mean size."}}, "decomposition_in_the_gas": {"method": "Single points in Gaussian bases in our DFT code, on PBE0-D3(BJ) structures, for the single steps that a search with the learned potential OrbMol-v2 found likeliest. Saddles have transition-state theory's rates, and bonds that break without one a ceiling, from rejoining at every collision. The rates are for 10 Pa of the vapour in 100 Pa of N2, and are forward ones alone, so less is lost where the products rejoin. Surfaces, chains and routes of several steps aren't counted, and can be far faster. Against 5 measured rates of silanes' and aluminium alkyls' eliminations at high pressure, the rates were off by a mean factor of 18.1 in ωB97M-V, 19.8 in PBE0-D3(BJ) and 86.0 in r²SCAN-D4. As free-energy barriers, in ωB97M-V, 8 differences between them of over 0.2 eV (0.68 on average) were 29% off, and 100% had the right sign. So ωB97M-V missed our pass mark (tenfold, with differences under 50% off and 85% right in sign). No transition metal's rate was checked, nor the slowing at low pressure. These rates aren't in the simulation.", "Rh(MeCp)(chd)": {"fastest_at_400_°C": "Rh(MeCp)(chd) → Rh(MeCp) + chd", "doubts": ["A cyclic diene can pass its hydrogens to the metal and on to another ligand, or lose them as H2, in several steps, which the total lacks.", "Some of these results are doubtful; see the notes after them."], "log10 of a ceiling on the calculated channels' forward rate per second at 200, 300 and 400 °C": {"ωB97M-V": [-13.5, -7.5, -3.3], "PBE0-D3(BJ)": [-15.7, -9.3, -4.8], "r²SCAN-D4": [-18.0, -11.2, -6.4], "ωB97M(2)": [-20.7, -13.4, -8.3], "CCSD(T)": [-19.2, -12.2, -7.3]}, "notes_on_the_results": {"doubts": ["The fastest channel, Rh(MeCp)(chd) → Rh(MeCp) + chd, needs a change of spin, so its real rate may be lower by many powers of ten.", "ωB97M-V's energy of Rh(MeCp)(chd) → Rh(MeCp) + chd is 52 kJ/mol below CCSD(T)'s 373 (both electronic), so the main value is unsure."]}}, "N2H4": {"fastest_at_400_°C": "N2H4 → 2 NH2", "doubts": ["The total lacks N2H4 → NHNH + H2, which has no rate but may be faster."], "log10 of a ceiling on the calculated channels' forward rate per second at 200, 300 and 400 °C": {"ωB97M-V": [-16.7, -11.6, -8.0], "PBE0-D3(BJ)": [-16.1, -11.1, -7.6], "r²SCAN-D4": [-13.5, -9.0, -5.9], "ωB97M(2)": [-16.8, -11.7, -8.1], "CCSD(T)": [-15.6, -10.7, -7.3]}}}}, "simulated_growth": {"about": "Simulated every 25 °C. Growth is the metal's atoms a nm² in the last cycle, and counts from 0.15. It's unlimited, as in chemical vapour deposition, if it's over 30 or if a dose of the precursor by itself still deposits over a quarter as much after 200 to 1,900 s of it, on the shared steps, which lack any traps or routes that this cycle's add. That deposit may then still be changing, by tenfold or more. What one reactant deposits otherwise is named at about that share, and etching is a net loss of the metal. Such rates assume an endless supply of gas. Self-limited growth needn't be saturated, since the cycle may clear the residues that stop a reactant by itself. A window is where growth is self-limited, the metal's share of the deposit is within 9 at.% of the film's, the precursor doesn't go on depositing with its residues, and no foreign solid is named. One is named only if it's favoured at the end of every dose (in unlimited growth, of the precursor's), among the elements and the incomplete set of compounds, nearly all binary, that were calculated. The face also has to hold over one atom a nm² of each of its foreign elements, even if only in whole ligands, so a solid may be favoured within a window too. Of several, the one that gains most for each of its atoms is named, though another may be more stable. Wherever growth passed those tests as self-limited, up to five cycles were also run with the precursor's dose 100 times as long, and likewise with that of any co-reactant with Al or Zn. The precursor's part of a deposit is its metal, and that co-reactant's is all the rest. Unless that part was then under 4.5 atoms a nm², or under 7.5 times the usual growth, whole runs followed with the dose 10 and 100 times as long, and one that swings gives its mean. A rise from one length to the next is steep if each usual dose's length adds over 0.15 atoms a nm², and over a quarter of the usual growth. Growth doesn't count as self-limited where that part passes 45 atoms a nm² (80 for the precursor on a metal, with a co-reactant of Si or B, or with one of Al or Zn where the precursor alone deposits under 0.15) with or after a steep rise, even if it then levels off. Where the hundredfold dose gave under 45, but over 13.5 and over 22.5 times the usual growth, a dose 1,000 times as long was run too, which counts only if its own rise is steep. All those runs start from the clean face, which a longer dose can poison sooner, so a rise can be missed. The amounts are given up to 400 °C, and not for the further runs. All four functionals put every checked deposition from a halide, a carbonyl or RuO4 too far uphill, by about half of its enthalpy's mean size, so a lack of growth, or etching, may be false even where they agree.", "doubt": "The precursor's carbon has no sink in the model's main runs, so any that stays shuts the face, and limits the growth by assumption. A lack of deposition by the precursor alone, or a window's upper end, is therefore no sign that it's stable. In the other limit, if its carbon can also become graphite with no barrier, which may be too easy, the precursor alone first goes on depositing at 375 °C in rev-vdW-DF2. Only bare C atoms and chains become graphite, so any other fragments can jam the face, and delay that by over 100 K. Whether rev-vdW-DF2 has a window rests on which adsorbates are assumed to crowd each other.", "rev-vdW-DF2": {"outcomes": {"50 to 300 °C": "no growth of Rh, with solid C favoured", "325 to 650 °C": "self-limited growth"}, "°C": [100, 150, 200, 250, 300, 350, 400], "Rh in a cycle": [0, 0, 0, 0, 0, 1.8, 1.8], "Rh from the precursor alone, with no sink for its carbon": [0, 0, 0, 0, 0, 0, 0], "Rh from the precursor alone, if its residues can form solids, and its carbon graphite, with no barrier": [0, 0, 0, 0, 0, 0, 2.4], "C left in broken ligands by its first dose": [17, 18, 19, 19, 19, 18, 18], "at_300_°C_where_the_cycles_give_no_growth": {"left_on_each_nm2": {"N*": 7.0, "CCHCHCHC*": 3.7, "CCHCHC*": 0.2}, "most_limiting_step": "None was confirmed. Making Rh(MeCp)(chd)* → Rh(cyclo[C(CH2)CHCHCHCH])(chd)* + H* ten times faster both ways raises the growth a few cycles later from 0.00016 to 0.00031, the most of 48 tried that pile up no residue, but that gain fades. Over the last 20 of 200 more cycles the mean growth is 0.0002 with that haste, and 0.00015 without. No other step was followed so long."}}, "r²SCAN+rVV10": {"outcomes": {"50 to 325 °C": "no growth of Rh, with solid C favoured", "350 to 650 °C": "self-limited growth"}, "°C": [100, 150, 200, 250, 300, 350, 400], "Rh in a cycle": [0, 0, 0, 0, 0, 0.97, 2.0], "Rh from the precursor alone, with no sink for its carbon": [0, 0, 0, 0, 0, 0, 0], "Rh from the precursor alone, if its residues can form solids, and its carbon graphite, with no barrier": [0.013, 0, 0, 0, 0, 0, 2.7], "C left in broken ligands by its first dose": [18, 18, 19, 19, 19, 19, 19], "at_325_°C_where_the_cycles_give_no_growth": {"left_on_each_nm2": {"N*": 7.5, "CCHCHCHC*": 3.6, "CCHCHC*": 0.23}, "most_limiting_step": "CHCHC* → CHC* + CH*, in the dose and purge of N2H4. Its barrier on the bare face is 1.19 eV. Made ten times faster both ways, it raises the growth a few cycles later from 7.3e-05 to 0.00015, the most of 41 tried that pile up no residue. Over the last 20 of 200 more cycles the mean growth is 0.0002 with that haste, and 7.3e-05 without."}}, "optB88-vdW": {"outcomes": {"50 to 300 °C": "no growth of Rh, with solid C favoured", "325 °C": "self-limited growth, with solid C favoured", "350 to 650 °C": "self-limited growth"}, "°C": [100, 150, 200, 250, 300, 350, 400], "Rh in a cycle": [0, 0, 0, 0, 0, 1.9, 2.0], "Rh from the precursor alone, with no sink for its carbon": [0, 0, 0, 0, 0, 0, 0], "Rh from the precursor alone, if its residues can form solids, and its carbon graphite, with no barrier": [0, 0, 0, 0, 0, 0.021, 2.7], "C left in broken ligands by its first dose": [16, 17, 19, 19, 19, 19, 18], "at_300_°C_where_the_cycles_give_no_growth": {"left_on_each_nm2": {"N*": 7.0, "CCHCHCHC*": 3.6, "CCHCHC*": 0.24}, "most_limiting_step": "cyclo[C(CH2)CHCHCHCH]* → cyclo[C(CH2)CHCHCHCH](g), in the dose and purge of Rh(MeCp)(chd). Its barrier on the bare face is 3.53 eV. Made ten times faster both ways, it raises the growth a few cycles later from 0.0024 to 0.0073, the most of 39 tried that pile up no residue. Over the last 20 of 200 more cycles the mean growth is 0.01 with that haste, and 0.0022 without."}}, "RPBE": {"outcomes": {"50 to 650 °C": "no growth of Rh"}, "°C": [100, 150, 200, 250, 300, 350, 400], "Rh in a cycle": [0, 0, 0, 0, 0, 0, 0], "Rh from the precursor alone, with no sink for its carbon": [0, 0, 0, 0, 0, 0, 0], "Rh from the precursor alone, if its residues can form solids, and its carbon graphite, with no barrier": [0, 0, 0, 0, 0, 0, 0], "C left in broken ligands by its first dose": [0, 0, 0, 0, 0, 0, 0], "at_400_°C_where_the_cycles_give_no_growth": {"left_on_each_nm2": {"N*": 4.6}, "most_limiting_step": "Rh(MeCp)(chd)* → Rh(cyclo[C(CH2)CHCHCHCH])(chd)* + H*, in the dose and purge of Rh(MeCp)(chd). Its barrier on the bare face is 0.53 eV. Made ten times faster both ways, it raises the growth a few cycles later from 7.6e-07 to 5.6e-06, the most of 51 tried that pile up no residue. Over the last 20 of 200 more cycles the mean growth is 5.6e-06 with that haste, and 7.6e-07 without."}}, "rev-vdW-DF2, if every adsorbate crowds every other": {"50 to 425 °C": "no growth of Rh, with solid C favoured", "450 to 500 °C": "self-limited growth, with solid C favoured", "525 to 650 °C": "self-limited growth"}}, "one_simulated_cycle": {"about": "Cycle 3 of rev-vdW-DF2's simulation at 375 °C, on each nm². Only the largest amounts are given.", "doses": [{"dose": "Rh(MeCp)(chd)", "gases_given_off_less_taken_up": {"H2(g)": 6.9, "Rh(MeCp)(chd)(g)": -1.8, "C6H6(g)": 0.52, "HCN(g)": 0.37, "N2(g)": 0.081, "chd(g)": 0.0077}, "left_after_its_purge": {"N*": 4.8, "CCHCHC*": 2.3, "CCHCHCHC*": 1.8}}, {"dose": "N2H4", "gases_given_off_less_taken_up": {"H2(g)": 1900, "N2H4(g)": -1100, "N2(g)": 800, "NHNH(g)": 300, "HCN(g)": 18, "NH3(g)": 0.43}, "left_after_its_purge": {"N*": 5.4}}]}, "simulated_window_up_to_400_°C": {"rev-vdW-DF2": "325 to 400 °C", "r²SCAN+rVV10": "350 to 400 °C", "optB88-vdW": "350 to 400 °C", "RPBE": "none", "agreement": "The functionals disagree on whether there is one.", "rev-vdW-DF2, if every adsorbate crowds every other": "none", "what the precursor's own deposition leaves of each window if its carbon can also become graphite with no barrier": {"rev-vdW-DF2": "325 to 350 °C", "r²SCAN+rVV10": "350 to 375 °C", "optB88-vdW": "350 °C"}, "caveat": "Within rev-vdW-DF2's window, a long dose of the precursor by itself favours solid C. It might go on decomposing on that solid, which the model can't show, so a real window may end far lower.", "solids_within_a_cycle": "At 375 °C rev-vdW-DF2 favours solid C after Rh(MeCp)(chd), by 0.92 eV an atom. The model keeps such atoms on top, for another dose to remove, so a real film may be less pure, or that solid.", "self-limited growth, without the window's other conditions": {"rev-vdW-DF2": "325 to 400 °C", "r²SCAN+rVV10": "350 to 400 °C", "optB88-vdW": "325 to 400 °C", "RPBE": "none"}}}